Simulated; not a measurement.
{"formula": "RbLaCdS3", "space_group": "Cmcm", "property": "electric field gradients and quadrupole couplings", "method": {"name": "r²SCAN+rVV10", "program": "dft", "known_error": "In our tests on 74 crystals, 83 quadrupole couplings of various elements lay typically 10% from the measured ones, and within 25% four times in five, though small ones can be far off."}, "notes": ["The gradients are for atoms at rest. Vzz is the tensor's principal value of largest size. A coupling is the size of eQVzz/h, for the isotope's tabulated quadrupole moment Q (Stone, IAEA, INDC(NDS)-0833, 2021). A site's number counts its element's sites in the structure's order.", "The remaining notes are on the crystal's structure and ground state.", "The gap in r²SCAN+rVV10 is typically 20 to 30% too narrow, by our tests."], "caution": "Some of these results are doubtful; see the notes after them.", "values": {"sites": {"Rb": {"Vzz_1e21_V_per_m2": -0.62, "asymmetry": 0.28, "isotope": "87Rb", "quadrupole_coupling_size_MHz": 2.0, "highest_NQR_line_MHz": 1.01}, "La": {"Vzz_1e21_V_per_m2": -6.61, "asymmetry": 1.0, "isotope": "139La", "quadrupole_coupling_size_MHz": 32.9, "highest_NQR_line_MHz": 6.3}, "Cd": {"Vzz_1e21_V_per_m2": -9.03, "asymmetry": 0.07}, "S1": {"Vzz_1e21_V_per_m2": 6.15, "asymmetry": 0.84, "isotope": "33S", "quadrupole_coupling_size_MHz": 10.3, "highest_NQR_line_MHz": 5.74}, "S2": {"Vzz_1e21_V_per_m2": 8.72, "asymmetry": 0.03, "isotope": "33S", "quadrupole_coupling_size_MHz": 14.6, "highest_NQR_line_MHz": 7.31}}}, "structure": {"cell": {"a": 4.291, "b": 14.435, "c": 11.191}, "sites": [["Rb", "4c", 0, 0.2577, 0.25], ["La", "4a", 0, 0, 0], ["Cd", "4c", 0, 0.5389, 0.25], ["S", "4c", 0, 0.9366, 0.25], ["S", "8f", 0, 0.3731, 0.5592]], "relaxed_in": "r²SCAN+rVV10", "starting_structure": "a calculated one from the Alexandria database"}, "ground_state": {"method": "r²SCAN+rVV10", "program": "dft", "energy_above_hull_meV_per_atom": 32, "magnetic_order": "none"}, "notes_on_the_results": {"notes": ["Where the asymmetry is near 1, Vzz's sign and axis say little."]}, "run_times": {"this_property": ["r²SCAN+rVV10 single point with electric field gradients (12 atoms, 108 k-points): 43 s on 4 vCPUs (Intel Xeon)."]}}